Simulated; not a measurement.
{"formula": "Mn2NiSn3", "space_group": "Cmmm", "property": "plasma frequency and Fermi velocity", "method": {"name": "r²SCAN", "program": "The DFT code and BoltzTraP2 26.3.1", "known_error": "In our tests on 28 metals, its plasma frequencies missed the measured ones by 13% in the median and were mostly too high, most of all in the magnets Fe and FeSn, at 1.7 and 2.6 times the measured."}, "notes": ["BoltzTraP2 interpolated the bands from 1056 irreducible k-points. The sums over the Fermi surface are at 300 K, without spin–orbit coupling. The plasma frequency is Drude's, unscreened. All electrons are taken to have one mean free path λ, which isn't calculated. Correlations that make electrons heavier are left out.", "These are the figures of the magnetic order that is given, and can change much with that order.", "The remaining notes are on the crystal's structure and ground state.", "r²SCAN puts grey tin, the reference for Sn, about 0.1 eV per atom too far below white tin, the metal (against the real difference in Mehl et al., arXiv:2010.07168). So a metal's formation energy can be about 0.1 eV too high for each Sn atom, as our fit to measured intermetallics also finds, with a wide scatter. That changes its energy above the hull only where elemental Sn is a competing phase.", "r²SCAN can give a metal moments that are too large, or that the real one lacks, and can choose the wrong order.", "r²SCAN's large moments on Mn made several metals' volumes over 5% too large in our tests."], "values": {"plasma_frequency_eV": 3.27, "rms_fermi_velocity_1e5_m_per_s": 3.78, "resistivity_times_mean_free_path_1e-16_ohm_m2": 18.8, "lowest_plasma_frequency_eV": 2.14, "highest_plasma_frequency_eV": 4.02, "resistivity_times_mean_free_path_along_best_axis_1e-16_ohm_m2": 12.4, "resistivity_times_mean_free_path_along_worst_axis_1e-16_ohm_m2": 38.8}, "structure": {"cell": {"a": 5.448, "b": 9.42, "c": 4.465}, "sites": [["Mn", "4e", 0.25, 0.25, 0], ["Ni", "2a", 0, 0, 0], ["Sn", "2b", 0.5, 0, 0], ["Sn", "4j", 0, 0.1622, 0.5]], "relaxed_in": "r²SCAN", "starting_structure": "a calculated one from the Open Quantum Materials Database"}, "ground_state": {"method": "r²SCAN", "program": "dft", "energy_above_hull_meV_per_atom": 50, "magnetic_order": "antiferromagnetic"}, "notes_on_the_results": {"notes": ["The plasma frequency is 4.02 eV along a, 3.37 along b and 2.14 along c, with a root mean square of 3.27. On their own k-mesh, these sums have 0.55 states per eV and atom at the Fermi level.", "The resistivity times λ is 12.4 × 10⁻¹⁶ Ω m² along a, 18.9 along b and 38.8 along c, with a harmonic mean of 18.8."]}, "run_times": {"this_property": ["r²SCAN single point with band energies, 8 runs (12 atoms, 384 k-points, spin-polarised): from 22 s (bands at 70 k-points) to 66 s (bands at 320 k-points) on 16 vCPUs (AMD EPYC), summing to 6.0 min.", "BoltzTraP2, band interpolation and Boltzmann transport, 4 runs (12 atoms, 16 bands): from 3 s (70 irreducible k-points) to 11 s (1,056 irreducible k-points) on 4 vCPUs (AMD EPYC), summing to 24 s.", "Together these used 98 vCPU-minutes."]}}